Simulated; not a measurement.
{"formula": "Sr1.5Ba1.5V2O8", "space_group": "R-3m", "property": "random alloy", "of": {"alloy": "(Sr1-xBax)3V2O8", "x": 0.5}, "method": {"name": "r²SCAN on a special quasirandom cell of 130 atoms, at 0 K and without the entropy of mixing; the gap is HSE06's without spin–orbit coupling, self-consistent on one k-point, plus what a dense mesh adds in the end members, and with degenerate band edges averaged", "program": "The DFT code, and icet 4.0 for the arrangement", "known_error": "In our tests on 35 oxides of early transition metals to which it gave over 4 eV, HSE06's gap was always wider than the measured one, mostly an edge of absorption, by 1.0 eV on average; in 15 alloys, mostly of tetrahedral semiconductors, its bowing was 0.2 eV off on average."}, "notes": ["A point with no name holds a band edge of an end member, and in the alloy may lie on a valley's slope.", "The distances are means over each shared site's 6 or 10 nearest atoms.", "Sr is spread evenly over 2 kinds of site, though real atoms may prefer one.", "The formation energy is relative to fcc Sr (ferromagnetic in r²SCAN, unlike the real metal; the moments lower that metal by about 8 meV per Sr atom), bcc Ba, bcc V and O₂ molecules.", "Coordinates of k are in the reciprocal axes of the conventional cell."], "values": {"band_gap_eV": 5.33, "band_gap_with_spin_orbit_eV": 5.32, "gap_type": "indirect", "valence_top_at": "zone-boundary point k = (0, 0, 1.5)", "conduction_bottom_at": "zone-boundary point k = (0.5, 0, 0.5)", "least_direct_gap_eV": 5.57, "gaps_to_the_conduction_edge_at_other_points_eV": {"near k = (0.38, 0, 1.13)": 5.42, "Γ": 5.63}, "bowing_at_this_x_eV": 0.03, "end_members_gaps_in_this_structure_eV": {"Sr3V2O8": 5.29, "Ba3V2O8": 5.38}, "mixing_energy_meV_per_atom": 8.6, "interaction_parameter_eV_per_shared_site": 0.149, "formation_energy_eV_per_atom": -3.127, "density_g_per_cm3": 4.83, "volume_Å3_per_atom": 15.0, "volume_above_vegards_law_percent": 0.3, "mean_nearest_neighbour_distances_Å": {"Sr–O": 2.75, "Ba–O": 2.83}}, "structure": {"cell": {"a": 5.713, "c": 20.693}, "sites": [[{"Sr": 0.5, "Ba": 0.5}, "3a", 0, 0, 0], [{"Sr": 0.5, "Ba": 0.5}, "6c", 0, 0, 0.2037], ["V", "6c", 0, 0, 0.4066], ["O", "6c", 0, 0, 0.3251], ["O", "18h", 0.1628, 0.8372, 0.5657]], "relaxed_in": "r²SCAN", "starting_structure": "one between the relaxed Sr3V2O8 and Ba3V2O8, both begun in the structure of Sr3V2O8, which is a measured one from the Crystallography Open Database"}, "ground_state": {"method": "r²SCAN", "program": "dft", "energy_above_hull_meV_per_atom": 9}, "notes_on_the_results": {"notes": ["The structure is the supercell's average, in Sr3V2O8's symmetry, and the atoms lie up to 0.38 Å from its sites. A learned potential took the relaxation's first steps, and DFT finished it."]}, "run_times": {"this_property": ["r²SCAN single point, 3 runs (13 atoms): from 5 s (245 k-points) to 9 s (80 k-points) on 4 vCPUs, summing to 23 s.", "r²SCAN relaxation (13 atoms, 4×4×4 k-mesh, 7 steps): 12 s on 4 vCPUs (AMD EPYC).", "r²SCAN single point with band energies, 4 runs (13 atoms): from 5 s (4×4×4 k-mesh, bands at 11 k-points) to 6 s (4×4×4 k-mesh, bands at 44 k-points) on 4 vCPUs, summing to 22 s.", "The learned potential PET-OMat, first guess at the structure, which DFT may not use (13 atoms): 11 s on 4 vCPUs (AMD EPYC).", "r²SCAN single point, 3 runs (13 atoms): from 8 s (196 k-points) to 13 s (80 k-points) on 4 vCPUs (AMD EPYC), summing to 30 s.", "r²SCAN relaxation (13 atoms, 50 k-points, 6 steps): 10 s on 4 vCPUs (AMD EPYC).", "r²SCAN relaxation (130 atoms, 2×2×2 k-mesh, 5 steps): 2.0 min on 16 vCPUs (AMD EPYC).", "r²SCAN single point with band energies, 4 runs (13 atoms): from 7 s (10 k-points, bands at 4 k-points) to 11 s (4×4×4 k-mesh, bands at 38 k-points) on 4 vCPUs (AMD EPYC), summing to 39 s.", "r²SCAN single point with band energies (130 atoms, 1 k-point, bands at 8 k-points): 58 s on 16 vCPUs (AMD EPYC).", "The learned potential PET-MAD, relaxations of the shaken end members, with the choice of their supercell (130 atoms): 3.1 min on 4 vCPUs (AMD EPYC).", "HSE06 single point with band energies, 2 runs (13 atoms, bands at 4 k-points): 14 s (36 k-points) and 27 s (10 k-points) on 16 vCPUs (AMD EPYC).", "HSE06 single point with band energies, 2 runs (13 atoms, bands at 4 k-points): 12 s (25 k-points) and 27 s (10 k-points) on 16 vCPUs (AMD EPYC).", "icet and the learned potential PET-MAD, search for a special quasirandom structure, and its relaxation to start DFT from (130 atoms): 3.3 min on 4 vCPUs (AMD EPYC).", "r²SCAN+SOC single point with band energies (13 atoms, 10 k-points, bands at 4 k-points): 10 s on 4 vCPUs (Intel Xeon).", "r²SCAN+SOC single point with band energies (13 atoms, 10 k-points, bands at 4 k-points): 15 s on 4 vCPUs (AMD EPYC).", "HSE06 single point with unfolded bands (130 atoms, 1 k-point, bands at 4 k-points): 79 min on 16 vCPUs (AMD EPYC).", "Together these used 23 vCPU-hours.", "Its runs, timed or not, include those on its pure end members."]}}